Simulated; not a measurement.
{"formula": "ScPtGe", "space_group": "Pnma", "property": "Bader charges", "method": {"name": "r²SCAN, with Bader's analysis of the density", "program": "our DFT code", "known_error": "In our tests on over 100 crystals, our DFT code's and VASP's mean charges of an element differed by 0.01 e in the median, and by about 0.3 e at most, in perchlorates, where our DFT code's match a calculation with all the electrons."}, "notes": ["A Bader charge is not an oxidation state: in a salt it's usually smaller, and in an alloy it also counts how the atoms share the space.", "Our own script averages the atoms' charges, and gives any maximum of the density on a bond between two like atoms of a non-metal or metalloid to those atoms.", "Electrons between the atoms, as in an electride, count as an atom's unless the density has a maximum there.", "The values leave out spin–orbit coupling."], "caution": "The crystal's structure or ground state is in some doubt; see the notes after the results.", "values": {"mean_charges_e": {"Sc": 1.66, "Pt": -1.59, "Ge": -0.07}, "mean_basin_volumes_Å3": {"Sc": 10.9, "Pt": 24.5, "Ge": 16.6}}, "structure": {"cell": {"a": 6.64, "b": 4.219, "c": 7.435}, "sites": [["Sc", "4c", 0.0016, 0.25, 0.2038], ["Pt", "4c", 0.2943, 0.25, 0.9167], ["Ge", "4c", 0.1943, 0.25, 0.5927]], "relaxed_in": "r²SCAN", "starting_structure": "a calculated one from the Materials Project"}, "ground_state": {"method": "r²SCAN", "program": "our DFT code", "energy_above_hull_meV_per_atom": 0, "magnetic_order": "none"}, "notes_on_the_results": {"notes": ["The remaining notes are on the crystal's structure and ground state.", "Learned potentials relaxed some other structures of this formula and put them higher, and DFT didn't calculate them, so one may still be lower."]}, "run_times": {"this_property": ["Our DFT code, r²SCAN single point with Bader charges (12 atoms, 432 k-points): 13 s on 16 vCPUs (AMD EPYC)."]}}